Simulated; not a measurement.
{"formula": "CuAs2Se", "space_group": "P3m1", "property": "orbital make-up of the electronic states", "method": {"name": "r²SCAN+rVV10, with Löwdin's projections of the states", "program": "our DFT code", "known_error": "In our tests on 61 crystals, our DFT code and VASP agreed within 0.05 eV on a centre and 1 point on a share nine times in ten, but another choice of orbitals often changes a share by 10 to 60% of itself, and typically moves a centre by 0.1 eV, or by 0.3 for an early metal's d and 0.7 for a metal's p."}, "notes": ["Our DFT code projects the states on free atoms' orbitals, made orthogonal by Löwdin's method, and our own script averages over energy, so counts and shares are approximate.", "A shell's centre is the mean energy of the middle 80% of its filled states, over all its element's atoms, and its marks are the means around their 10% and 90% points. Its count includes its share of the bonds, so a formally empty shell has one too.", "Energies are from the Fermi level, and states are counted down to −12 eV, or −17 for As 4s, As 4p and Se 4p. A shell may have gaps between its marks, so its centre is a mean and needn't be a level. Weight in a distant band can pull a mark far out, and the centre too.", "Densities of states are of both spins, and are converged to about 5%, except beside narrow peaks and in dips. Those at the Fermi level are averaged over about 0.1 eV, so beside a steep edge they take in its tail.", "The rest of the states lies in shells that aren't named, such as most elements' outer s, or in no orbital, as between the atoms. Most metals' empty p shells aren't projected on, so their neighbours' counts and shares take in part of that weight.", "These states are calculated without spin–orbit coupling, which would split Se 4p."], "values": {"filled_shells": {"Cu 3d": {"electrons_per_atom": 9.6, "centre_eV": -2.82, "lower_mark_eV": -4.2, "upper_mark_eV": -1.3}, "As 4s": {"electrons_per_atom": 1.8, "centre_eV": -10.94, "lower_mark_eV": -14.1, "upper_mark_eV": -4.7}, "As 4p": {"electrons_per_atom": 3.2, "centre_eV": null, "lower_mark_eV": null, "upper_mark_eV": -1.3}, "Se 4p": {"electrons_per_atom": 4.7, "centre_eV": -3.03, "lower_mark_eV": -5.3, "upper_mark_eV": -0.5}}, "states_at_the_fermi_level_per_eV_per_atom": 0.38, "mean_states_per_eV_per_atom_in_ranges_from_the_fermi_level": {"−1.5 to 0 eV": 0.59, "−0.3 to 0 eV": 0.49, "0 to 0.3 eV": 0.34, "0 to 1.5 eV": 0.19}, "shares_at_the_fermi_level_percent": {"Se 4p": 46, "Cu 3d": 24, "As 4p": 21, "As 4s": 5, "the rest": 4}, "states_at_the_fermi_level_per_eV_per_atom_of_its_element": {"Cu 3d": 0.37, "As 4s": 0.039, "As 4p": 0.16, "Se 4p": 0.69}}, "structure": {"cell": {"a": 3.737, "c": 6.91}, "sites": [["Cu", "1a", 0, 0, 0], ["As", "1a", 0, 0, 0.3426], ["As", "1b", "1/3", "2/3", 0.5301], ["Se", "1c", "2/3", "1/3", 0.8762]], "relaxed_in": "r²SCAN+rVV10", "starting_structure": "a calculated one from the Alexandria database"}, "ground_state": {"method": "r²SCAN+rVV10", "program": "our DFT code", "energy_above_hull_meV_per_atom": 51, "magnetic_order": "none"}, "notes_on_the_results": {"notes": ["Part of As 4p lies far down, among the s bands, which pull its lower mark down to −9.1 eV, and can pull its centre too, which comes out at −3.84 eV, so neither is given as a value.", "Within 1.5 eV of the Fermi level the density of states, per eV and atom and averaged over about 0.1 eV, is highest (0.74) at −0.65 eV. Within 1.5 eV of the Fermi level it is lowest (0.050) at +1.15 eV."]}, "run_times": {"this_property": ["Our DFT code, r²SCAN+rVV10 single point with density of states (4 atoms, 605 k-points, 4,000-point k-mesh for the density of states): 12 s on 16 vCPUs (AMD EPYC)."]}}